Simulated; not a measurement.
{"property": "energy of a planar fault", "host": "Mg", "host_structure": "hcp", "fault": "I3 (T2) stacking fault on (0 0 0 1)", "series": ["The I3 (T2) stacking fault on (0 0 0 1) in hcp crystals", "Planar faults in hcp Mg"], "definition": "The energy is the excess over the perfect crystal, for each unit of the fault's area.", "method": "r²SCAN, with plane waves and PAW, in a periodic cell of 10 atoms with no vacuum, and one fault in its 26 Å. The stacking defines the structure, so none was searched for. The atoms and the cell relaxed along the normal, keeping the threefold symmetry. The plane waves faded out smoothly about a cutoff of 300 eV, with Gaussian smearing of 0.2 eV, and energies are taken to zero width. The k-mesh was 35×35×5, shifted off Γ. The DFT code's search for lower electronic states ran on each final structure, and included magnetic ones. PBEsol, RPBE and LDA repeated it as single points on r²SCAN's structures, at 300, 300 and 300 eV. The structures were scaled by 0.999 for PBEsol, 1.016 for RPBE and 0.986 for LDA, which brings the pure host to that functional's own volume. There is no spin–orbit coupling, and no vibration or temperature. Neighbours are listed out to 3.86 Å, or to 1.22 times the nearest one's distance if that is more.", "known_errors": "Against measured intrinsic faults in eight fcc metals, three of them from compilations, the median error was 7% (11 mJ/m²) in r²SCAN, 9% in PBEsol and 21% in RPBE. Other stackings weren't checked, nor any hcp metal but Co. Cells half as long again moved 14 faults' energies by 1.2 mJ/m² (0.5%) on average, and at most by 9 (2.5%). A metal's expansion is an estimate, corrected by its leftover stress and a guessed stiffness, and can differ by 0.05 Å from its relaxed structure's.", "fault_energy_mJ_per_m2": {"r2SCAN": 56.4, "PBEsol": 41.2, "RPBE": 38.3, "LDA": 42.5}, "agreement": "The methods agree on the sign. They span 18.1, or 41% of their mean size.", "at_the_fault_r2SCAN": {"energy_for_each_cell_of_the_plane_meV": 30.8, "area_of_that_cell_ang2": 8.76, "expansion_along_the_normal_ang": 0.03, "before_relaxing_mJ_per_m2": 56.8, "layers_by_cubic_or_hexagonal_stacking": "hhhhchchhh", "nearest_inequivalent_atoms": [{"element": "Mg", "height_ang": -5.18, "stacking": "hexagonal", "neighbours_ang": "3 Mg at 3.164, 3 Mg at 3.174, 6 Mg at 3.180"}, {"element": "Mg", "height_ang": -2.59, "stacking": "cubic", "neighbours_ang": "6 Mg at 3.174, 6 Mg at 3.180"}, {"element": "Mg", "height_ang": 0.0, "stacking": "hexagonal", "neighbours_ang": "6 Mg at 3.173, 6 Mg at 3.180"}]}, "perfect_crystal_r2SCAN": {"space_group": "P6_3/mmc (194)", "unstrained_cell_to_which_the_indices_refer": {"a_ang": 3.18, "b_ang": 3.18, "c_ang": 5.157, "alpha": 90.0, "beta": 90.0, "gamma": 120.0}, "bulk_modulus_at_fixed_shape_and_sites_GPa": 40, "atoms": [{"element": "Mg", "neighbours_ang": "6 Mg at 3.166, 6 Mg at 3.180"}]}, "structure_r2SCAN": {"space_group": "P-6m2 (187)", "cell_ang": [[3.18, 0.0, 0.0], [1.59, 2.754, 0.0], [0.0, 0.0, 25.818]], "atoms_ang": ["Mg 0.000 0.000 -0.015", "Mg 3.180 1.836 2.564", "Mg 0.000 0.000 5.142", "Mg 3.180 1.836 7.718", "Mg 0.000 0.000 10.307", "Mg 1.590 0.918 12.894", "Mg 0.000 0.000 15.481", "Mg 3.180 1.836 18.070", "Mg 0.000 0.000 20.646", "Mg 3.180 1.836 23.225"]}, "run_times": ["r²SCAN relaxation of the perfect crystal, in the DFT code (2 atoms): 12 s on 8 vCPUs (AMD EPYC).", "r²SCAN relaxation of a fault, with single points of it and of the perfect crystal, in the DFT code (10 atoms): 130 s on 16 vCPUs (AMD EPYC 9755).", "PBEsol search for the perfect crystal's volume, in the DFT code (2 atoms): 4 s on 8 vCPUs (AMD EPYC).", "PBEsol single points on r²SCAN's structures, in the DFT code (10 atoms): 34 s on 16 vCPUs (Intel Xeon 6975P-C).", "RPBE search for the perfect crystal's volume, in the DFT code (2 atoms): 5 s on 8 vCPUs (AMD EPYC).", "RPBE single points on r²SCAN's structures, in the DFT code (10 atoms): 54 s on 16 vCPUs (AMD EPYC 9755).", "LDA search for the perfect crystal's volume, in the DFT code (2 atoms): 5 s on 8 vCPUs (AMD EPYC).", "LDA single points on r²SCAN's structures, in the DFT code (10 atoms): 33 s on 16 vCPUs (AMD EPYC 9755)."]}